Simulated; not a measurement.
{"material": "Mo on ZnTe(001)", "family": "semiconductors under one contact", "design": {"semiconductor": "ZnTe", "face": "(001)", "contact": "Mo"}, "name": "Mo on ZnTe(001)", "semiconductor": "ZnTe", "semiconductor_face": "(001)", "contact": "Mo", "contact_structure": "bcc", "contact_space_group": "Im-3m", "spin": "none, so any magnetic order is left out", "terminating_element": null, "segregated_element": null, "method": "Periodic cells of alternating semiconductor and contact, each with two interfaces and its own orientation of the contact, which takes the strain. The learned potential PET-MAD chose each cell's endings and arrangement. Our DFT code then relaxed all but the semiconductor's middle in r²SCAN (PAW, 480 eV). A barrier joins r²SCAN's Fermi level to the bulk's HSE06 band edges through the electrostatic potential in that middle, with spin–orbit coupling in the valence edge. It and the interface energy are means of the cell's two interfaces. The interface energy is against the bulk semiconductor and the strained contact, whose strain energy is the learned potential's, at the chemical potentials given, which are in the middle of any range that is left free, and against the pure element for any added atoms. That with no reservoir has each cell at the potentials that favour it least, of those that the two crystals allow. A relaxation has settled once its forces are under 0.12 eV/Å and the next step promises under 0.03 eV, or once they are under 0.35 eV/Å and two steps have gained under 0.03 eV.", "check_against_measurements": {"summary": "The calculated electron barriers were compared with 84 published values, for cleanly laid metals and a few silicides on 16 semiconductors, and their difference between two semiconductors under one contact was 0.42 eV off (root mean square), or 0.38 eV without two partly finished cases. Diamond, SiC, GaN and ZnO were then set aside, as their barriers had been 0.6 to 1.2 eV off in separate checks of changing the contact, and on the other eleven it was 0.30 eV off, against 0.58 eV for predicting none, with barriers that were 0.16 eV too low on average, and nearly 0.4 eV on ZnS, ZnTe and CdTe. The difference between two contacts on one III–V crystal was worse than predicting none, and so was that between two nitrides or other such compounds on Si or Ge. On Ge, counting a later comparison, six of the seven contacts that were calculated under 0.35 eV measure 0.49 to 0.60. The ordered alloys, InAs, GaSb, AlSb, AlP, BP, BAs, BeTe, CdSe, the polar faces of CdS, compound contacts on any of these but Si and Ge, hole barriers, interface energies and the effect of changing the face are unchecked.", "properties": {"electron barrier": {"bar": "missed, with an error in a change of 0.42 eV, against a bar of 0.40 and 1.50 for predicting no change, once two partly finished cases are counted", "least_change_taken_as_resolved": "0.45 eV"}}, "failed": {"a barrier's change between two contacts on one III–V crystal": "an error in a change of 0.22 eV, against a bar of 0.40 and 0.17 for predicting no change", "a barrier's change between two nitrides or other such compounds on Si or Ge": "an error in a change of 0.36 eV, against a bar of 0.40 and 0.26 for predicting no change"}}, "notes": ["every interface is clean and at 0 K; the search lets the outer 3 to 4 Å of each crystal mix, which for a reactive metal can take up most or all of the contact, as that may be only 11 Å thick", "the search is short and can miss the lowest arrangement, and the barriers have no image lowering or band bending", "the k-mesh is shifted to leave out the zone's centre, so states at a band's very edge aren't sampled; a negative barrier means that the Fermi level lies in the band, and its size is rough", "VASP supplied the band edges' small steps from the k-mesh to the true extrema, and the spin–orbit shift"], "caution": "Some of these results are doubtful; see the notes after them.", "electron_barrier_eV": 1.41, "hole_barrier_eV": 0.55, "hse06_band_gap_eV": 1.96, "interface_energy_J_per_m2": 1.57, "interface_energy_with_no_reservoir_J_per_m2": 1.89, "values_are": "means over the cells", "cells_without_a_result": 0, "barrier_standard_error_eV": null, "barrier_standard_error_is": null, "chemical_potentials_against_the_elements_eV": {"Zn": -0.57, "Te": -0.57, "Mo": 0.0}, "cells": [{"contact_face": "(110)", "contact_strains_percent": [2.9, -3.0], "area_angstrom2": 56.1, "formula": "Mo48Te29Zn24", "electron_barrier_eV": 1.35, "hole_barrier_eV": 0.61, "interface_energy_J_per_m2": 1.61, "k_mesh": [6, 4, 1], "largest_force_eV_per_angstrom": 0.055, "relaxation_settled": true, "thickest_mixed_layer_angstrom": 0.0, "contact_atoms": 48, "contact_atoms_over_3.6_angstrom_from_the_semiconductors": 32, "structure_from_the_learned_potential": {"lattice_angstrom": [[4.324, 4.324, 0.0], [-8.647, 4.324, 0.0], [2.022, -0.269, 39.823]], "species": ["Mo", "Mo", "Mo", "Mo", "Mo", "Mo", "Mo", "Mo", "Mo", "Mo", "Mo", "Mo", "Mo", "Mo", "Mo", "Mo", "Te", "Te", "Zn", "Te", "Te", "Zn", "Zn", "Te", "Te", "Te", "Zn", "Zn", "Zn", "Te", "Te", "Te", "Zn", "Zn", "Zn", "Te", "Te", "Te", "Zn", "Zn", "Zn", "Te", "Te", "Te", "Zn", "Zn", "Zn", "Te", "Te", "Te", "Zn", "Zn", "Zn", "Te", "Te", "Te", "Zn", "Zn", "Zn", "Te", "Te", "Te", "Zn", "Zn", "Te", "Te", "Zn", "Te", "Te", "Mo", "Mo", "Mo", "Mo", "Mo", "Mo", "Mo", "Mo", "Mo", "Mo", "Mo", "Mo", "Mo", "Mo", "Mo", "Mo", "Mo", "Mo", "Mo", "Mo", "Mo", "Mo", "Mo", "Mo", "Mo", "Mo", "Mo", "Mo", "Mo", "Mo", "Mo", "Mo"], "cartesian_positions_angstrom": [[-1.056, 5.586, -17.397], [-3.217, 3.427, -17.395], [-5.922, 3.971, -17.313], [1.646, 5.047, -17.309], [-3.772, 6.148, -17.282], [-0.501, 2.872, -17.285], [0.021, 0.186, -17.253], [2.186, 2.349, -17.252], [-4.31, 2.348, -15.304], [-2.138, 4.507, -15.275], [1.147, 1.221, -15.156], [3.216, 3.481, -15.137], [-2.662, 7.182, -14.995], [-4.802, 5.03, -14.984], [-1.623, 1.831, -14.976], [0.54, 3.975, -14.968], [-3.237, 3.409, -13.079], [-1.02, 5.571, -13.069], [-6.49, 4.622, -12.812], [-4.395, 6.788, -12.8], [0.132, 2.201, -12.802], [2.226, 4.468, -12.731], [-2.219, 6.335, -10.353], [2.111, 4.203, -10.065], [-6.415, 4.483, -10.037], [-2.156, 3.944, -9.739], [4.233, 4.416, -8.569], [0.074, 4.327, -8.403], [-4.287, 4.35, -8.285], [-4.325, 6.585, -6.918], [0.021, 2.141, -6.887], [-0.019, 6.471, -6.849], [-2.162, 2.162, -5.35], [-2.162, 6.486, -5.35], [2.162, 2.162, -5.35], [-2.162, 4.324, -3.822], [-6.486, 4.324, -3.822], [2.162, 4.324, -3.822], [0.0, 0.0, -2.293], [0.0, 4.324, -2.293], [-4.324, 4.324, -2.293], [0.0, 2.162, -0.764], [0.0, 6.486, -0.764], [-4.324, 6.486, -0.764], [-2.162, 6.486, 0.764], [2.162, 2.162, 0.764], [-2.162, 2.162, 0.764], [-6.486, 4.324, 2.293], [2.162, 4.324, 2.293], [-2.162, 4.324, 2.293], [0.0, 4.324, 3.822], [-4.324, 4.324, 3.822], [0.0, 0.0, 3.822], [0.0, 6.486, 5.35], [-4.324, 6.486, 5.35], [0.0, 2.162, 5.35], [2.164, 2.134, 6.82], [-2.203, 2.258, 6.965], [-2.176, 6.408, 6.89], [-6.103, 4.306, 8.229], [-2.018, 4.35, 8.522], [2.035, 4.273, 8.496], [0.173, 0.182, 8.921], [-2.251, 4.206, 11.19], [-0.223, 2.183, 11.254], [0.023, 6.298, 11.271], [1.915, 4.265, 11.273], [-3.346, 7.453, 11.53], [-5.489, 5.336, 11.545], [-3.922, 3.726, 13.446], [-1.742, 5.888, 13.441], [-0.627, 0.446, 13.454], [1.529, 2.58, 13.453], [-1.247, 3.213, 13.602], [1.013, 5.283, 13.62], [-6.594, 4.244, 13.743], [-4.436, 6.418, 13.773], [-0.112, 4.242, 15.718], [-2.273, 2.085, 15.721], [0.411, 1.556, 15.748], [-4.959, 2.605, 15.754], [-2.811, 4.782, 15.78], [2.587, 3.706, 15.782], [-5.516, 5.323, 15.862], [-3.352, 7.487, 15.863], [-0.662, 0.468, 18.017], [-6.598, 4.242, 18.048], [1.498, 2.631, 18.014], [0.965, 5.325, 18.018], [-3.885, 3.692, 18.015], [-4.436, 6.404, 18.057], [-1.19, 3.157, 18.014], [-1.722, 5.851, 18.013], [0.438, 1.527, 20.276], [-5.521, 5.325, 20.274], [2.6, 3.69, 20.275], [-2.276, 2.079, 20.233], [-2.825, 4.791, 20.275], [-3.352, 7.481, 20.276], [-0.114, 4.241, 20.243], [-4.988, 2.63, 20.276]]}, "structure_relaxed_in_r2scan": {"lattice_angstrom": [[4.324, 4.324, 0.0], [-8.647, 4.324, 0.0], [2.025, -0.26, 39.786]], "species": ["Mo", "Mo", "Mo", "Mo", "Mo", "Mo", "Mo", "Mo", "Mo", "Mo", "Mo", "Mo", "Mo", "Mo", "Mo", "Mo", "Te", "Te", "Zn", "Te", "Te", "Zn", "Zn", "Te", "Te", "Te", "Zn", "Zn", "Zn", "Te", "Te", "Te", "Zn", "Zn", "Zn", "Te", "Te", "Te", "Zn", "Zn", "Zn", "Te", "Te", "Te", "Zn", "Zn", "Zn", "Te", "Te", "Te", "Zn", "Zn", "Zn", "Te", "Te", "Te", "Zn", "Zn", "Zn", "Te", "Te", "Te", "Zn", "Zn", "Te", "Te", "Zn", "Te", "Te", "Mo", "Mo", "Mo", "Mo", "Mo", "Mo", "Mo", "Mo", "Mo", "Mo", "Mo", "Mo", "Mo", "Mo", "Mo", "Mo", "Mo", "Mo", "Mo", "Mo", "Mo", "Mo", "Mo", "Mo", "Mo", "Mo", "Mo", "Mo", "Mo", "Mo", "Mo", "Mo"], "cartesian_positions_angstrom": [[-1.052, 5.586, -17.396], [-3.222, 3.426, -17.393], [-5.909, 3.96, -17.337], [1.632, 5.052, -17.332], [-3.756, 6.132, -17.282], [-0.518, 2.878, -17.279], [0.025, 0.181, -17.258], [2.187, 2.348, -17.257], [-4.305, 2.341, -15.286], [-2.136, 4.505, -15.28], [1.163, 1.202, -15.166], [3.208, 3.492, -15.149], [-2.677, 7.182, -14.998], [-4.813, 5.043, -15.009], [-1.602, 1.826, -15.0], [0.549, 3.958, -14.988], [-3.26, 3.425, -13.07], [-0.993, 5.557, -13.056], [-6.469, 4.598, -12.81], [-4.395, 6.788, -12.794], [0.131, 2.189, -12.81], [2.209, 4.476, -12.749], [-2.271, 6.338, -10.372], [2.092, 4.281, -10.086], [-6.401, 4.484, -10.057], [-2.16, 3.954, -9.725], [4.23, 4.422, -8.597], [0.065, 4.331, -8.396], [-4.283, 4.35, -8.27], [-4.328, 6.59, -6.916], [0.025, 2.142, -6.885], [-0.018, 6.471, -6.837], [-2.162, 2.162, -5.35], [-2.162, 6.486, -5.35], [2.162, 2.162, -5.35], [-2.162, 4.324, -3.822], [-6.486, 4.324, -3.822], [2.162, 4.324, -3.822], [0.0, 0.0, -2.293], [0.0, 4.324, -2.293], [-4.324, 4.324, -2.293], [0.0, 2.162, -0.764], [0.0, 6.486, -0.764], [-4.324, 6.486, -0.764], [-2.162, 6.486, 0.764], [2.162, 2.162, 0.764], [-2.162, 2.162, 0.764], [-6.486, 4.324, 2.293], [2.162, 4.324, 2.293], [-2.162, 4.324, 2.293], [0.0, 4.324, 3.822], [-4.324, 4.324, 3.822], [0.0, 0.0, 3.822], [0.0, 6.486, 5.35], [-4.324, 6.486, 5.35], [0.0, 2.162, 5.35], [2.168, 2.131, 6.813], [-2.206, 2.263, 6.99], [-2.18, 6.412, 6.891], [-6.116, 4.306, 8.222], [-2.056, 4.363, 8.547], [2.041, 4.255, 8.519], [0.171, 0.208, 8.947], [-2.244, 4.234, 11.212], [-0.236, 2.173, 11.256], [0.053, 6.318, 11.284], [1.947, 4.254, 11.275], [-3.325, 7.424, 11.531], [-5.502, 5.361, 11.545], [-3.907, 3.715, 13.487], [-1.722, 5.89, 13.448], [-0.634, 0.461, 13.48], [1.511, 2.591, 13.465], [-1.253, 3.227, 13.618], [1.03, 5.27, 13.636], [-6.594, 4.246, 13.754], [-4.434, 6.417, 13.762], [-0.113, 4.245, 15.726], [-2.27, 2.086, 15.731], [0.429, 1.546, 15.752], [-4.973, 2.622, 15.753], [-2.822, 4.795, 15.804], [2.6, 3.701, 15.809], [-5.512, 5.329, 15.868], [-3.356, 7.488, 15.868], [-0.66, 0.474, 18.012], [-6.597, 4.247, 18.031], [1.494, 2.643, 18.005], [0.966, 5.334, 17.999], [-3.886, 3.695, 18.009], [-4.435, 6.409, 18.043], [-1.188, 3.159, 17.998], [-1.716, 5.85, 18.005], [0.444, 1.526, 20.255], [-5.52, 5.335, 20.259], [2.599, 3.694, 20.248], [-2.274, 2.085, 20.215], [-2.823, 4.8, 20.248], [-3.35, 7.482, 20.259], [-0.111, 4.245, 20.228], [-4.99, 2.641, 20.251]]}}, {"contact_face": "(100)", "contact_strains_percent": [2.3, 2.3], "area_angstrom2": 93.5, "formula": "Mo81Te45Zn39", "electron_barrier_eV": 1.46, "hole_barrier_eV": 0.5, "interface_energy_J_per_m2": 1.56, "rough_electron_barriers_at_the_semiconductors_upper_and_lower_faces_from_the_field_in_its_middle_eV": null, "k_mesh": [4, 4, 1], "largest_force_eV_per_angstrom": 0.111, "relaxation_settled": true, "thickest_mixed_layer_angstrom": 0.0, "contact_atoms": 81, "contact_atoms_over_3.6_angstrom_from_the_semiconductors": 46, "structure_from_the_learned_potential": {"lattice_angstrom": [[4.324, 8.647, 0.0], [-8.647, 4.324, 0.0], [-1.65, -1.557, 39.995]], "species": ["Mo", "Mo", "Mo", "Mo", "Mo", "Mo", "Mo", "Mo", "Mo", "Mo", "Mo", "Mo", "Mo", "Mo", "Mo", "Mo", "Mo", "Mo", "Mo", "Mo", "Mo", "Mo", "Mo", "Mo", "Mo", "Mo", "Mo", "Zn", "Zn", "Zn", "Te", "Te", "Te", "Te", "Te", "Zn", "Te", "Te", "Te", "Te", "Te", "Zn", "Zn", "Zn", "Zn", "Zn", "Te", "Te", "Te", "Te", "Te", "Zn", "Zn", "Zn", "Zn", "Zn", "Te", "Te", "Te", "Te", "Te", "Zn", "Zn", "Zn", "Zn", "Zn", "Te", "Te", "Te", "Te", "Te", "Zn", "Zn", "Zn", "Zn", "Zn", "Te", "Te", "Te", "Te", "Te", "Zn", "Zn", "Zn", "Zn", "Zn", "Te", "Te", "Te", "Te", "Te", "Zn", "Zn", "Zn", "Zn", "Zn", "Te", "Te", "Te", "Te", "Te", "Zn", "Te", "Te", "Te", "Te", "Zn", "Zn", "Zn", "Te", "Zn", "Mo", "Mo", "Mo", "Mo", "Mo", "Mo", "Mo", "Mo", "Mo", "Mo", "Mo", "Mo", "Mo", "Mo", "Mo", "Mo", "Mo", "Mo", "Mo", "Mo", "Mo", "Mo", "Mo", "Mo", "Mo", "Mo", "Mo", "Mo", "Mo", "Mo", "Mo", "Mo", "Mo", "Mo", "Mo", "Mo", "Mo", "Mo", "Mo", "Mo", "Mo", "Mo", "Mo", "Mo", "Mo", "Mo", "Mo", "Mo", "Mo", "Mo", "Mo", "Mo", "Mo", "Mo"], "cartesian_positions_angstrom": [[-4.86, 11.682, -17.946], [-4.848, 4.482, -17.947], [-1.974, 10.238, -17.94], [-7.734, 5.92, -17.916], [-0.533, 5.93, -17.942], [-3.412, 7.36, -17.908], [0.908, 8.797, -17.906], [-6.302, 8.807, -17.882], [-1.965, 3.044, -17.875], [-4.137, 9.516, -16.345], [-4.124, 2.306, -16.367], [-7.012, 3.752, -16.337], [-5.576, 6.648, -16.323], [-1.256, 0.886, -16.337], [0.19, 3.752, -16.31], [-1.26, 8.105, -16.326], [-2.703, 5.193, -16.318], [1.638, 6.643, -16.28], [-4.838, 11.697, -14.952], [-1.954, 10.259, -14.928], [-4.837, 4.421, -14.942], [-0.529, 5.894, -14.92], [-7.779, 5.987, -14.865], [-3.474, 7.43, -14.856], [0.928, 8.938, -14.842], [-6.235, 8.726, -14.798], [-1.992, 2.898, -14.75], [-1.213, 7.966, -13.479], [1.512, 6.75, -13.328], [-2.649, 5.281, -13.448], [-4.057, 9.706, -13.179], [-5.533, 6.404, -13.189], [0.148, 3.877, -13.166], [-1.145, 0.674, -13.102], [-4.323, 2.383, -13.084], [-1.04, 6.561, -10.528], [1.612, 6.737, -10.636], [-2.15, 4.263, -10.16], [-2.109, 8.875, -10.083], [-6.468, 4.763, -10.052], [-6.511, 8.275, -10.018], [-4.326, 4.45, -8.596], [-4.298, 8.562, -8.532], [-0.053, 4.18, -8.506], [-8.031, 4.302, -8.148], [-0.494, 8.663, -8.085], [0.019, 10.913, -6.922], [-4.296, 6.495, -6.876], [-4.329, 10.747, -6.939], [-0.03, 2.141, -6.839], [-0.0, 6.399, -6.9], [2.162, 6.486, -5.35], [-2.162, 2.162, -5.35], [-2.162, 6.486, -5.35], [-2.162, 10.809, -5.35], [-6.486, 6.486, -5.35], [2.162, 8.647, -3.822], [-2.162, 4.324, -3.822], [-2.162, 8.647, -3.822], [-6.486, 4.324, -3.822], [-6.486, 8.647, -3.822], [-4.324, 8.647, -2.293], [0.0, 0.0, -2.293], [0.0, 4.324, -2.293], [0.0, 8.647, -2.293], [-4.324, 4.324, -2.293], [-4.324, 10.809, -0.764], [0.0, 2.162, -0.764], [0.0, 6.486, -0.764], [0.0, 10.809, -0.764], [-4.324, 6.486, -0.764], [-2.162, 6.486, 0.764], [-2.162, 10.809, 0.764], [-6.486, 6.486, 0.764], [2.162, 6.486, 0.764], [-2.162, 2.162, 0.764], [-2.162, 8.647, 2.293], [-6.486, 4.324, 2.293], [-6.486, 8.647, 2.293], [2.162, 8.647, 2.293], [-2.162, 4.324, 2.293], [0.0, 4.324, 3.822], [0.0, 8.647, 3.822], [-4.324, 4.324, 3.822], [-4.324, 8.647, 3.822], [-8.647, 4.324, 3.822], [0.0, 6.486, 5.35], [0.0, 10.809, 5.35], [-4.324, 6.486, 5.35], [-4.324, 10.809, 5.35], [0.0, 2.162, 5.35], [-6.463, 6.375, 6.878], [2.201, 6.492, 6.896], [-2.203, 1.997, 6.895], [-2.155, 6.646, 6.902], [-2.181, 10.896, 6.97], [-2.373, 4.32, 8.197], [-6.054, 8.536, 8.399], [-2.093, 8.792, 8.489], [2.078, 8.507, 8.5], [-6.764, 4.417, 8.523], [0.09, 4.338, 8.463], [-4.337, 10.843, 11.067], [-4.539, 3.551, 11.089], [-1.37, 2.025, 11.108], [-2.992, 6.692, 11.107], [1.267, 8.103, 11.135], [-1.303, 9.268, 11.125], [-7.126, 5.192, 11.184], [0.15, 5.183, 11.15], [-5.846, 7.855, 11.28], [-2.144, 4.356, 12.725], [0.729, 10.164, 12.815], [0.67, 2.939, 12.819], [-5.011, 5.751, 12.816], [-0.759, 7.205, 12.82], [-2.222, 11.517, 12.834], [3.616, 8.628, 12.844], [2.205, 5.841, 12.845], [-3.643, 8.73, 12.849], [-7.224, 5.065, 14.236], [1.441, 7.961, 14.243], [-1.464, 9.408, 14.242], [-4.327, 3.632, 14.257], [-5.773, 7.975, 14.248], [-1.453, 2.206, 14.261], [-2.896, 6.511, 14.261], [-0.023, 5.081, 14.283], [-4.338, 10.843, 14.328], [-2.18, 4.359, 15.817], [-5.065, 5.802, 15.86], [0.706, 10.118, 15.864], [0.711, 2.917, 15.865], [3.59, 8.688, 15.865], [-0.733, 7.247, 15.866], [-2.17, 11.566, 15.861], [2.146, 5.803, 15.867], [-3.617, 8.679, 15.865], [-4.339, 10.845, 17.417], [-1.45, 9.4, 17.38], [1.422, 7.967, 17.384], [-5.783, 7.955, 17.385], [-2.899, 6.52, 17.39], [-0.015, 5.079, 17.399], [-7.218, 5.085, 17.383], [-4.338, 3.636, 17.39], [-1.455, 2.196, 17.392], [2.143, 5.802, 18.962], [-3.619, 8.683, 18.962], [-0.736, 7.241, 18.97], [0.701, 2.919, 18.976], [-5.06, 5.799, 18.969], [-2.178, 4.358, 18.953], [3.586, 8.688, 18.967], [-2.176, 11.568, 18.96], [0.707, 10.127, 18.976], [-0.024, 5.08, 20.554], [-5.786, 7.967, 20.529], [-2.898, 6.514, 20.535], [-1.46, 2.205, 20.549], [-7.226, 5.078, 20.539], [-4.335, 3.642, 20.54], [1.427, 7.961, 20.535], [-4.343, 10.851, 20.536], [-1.459, 9.408, 20.519]]}, "structure_relaxed_in_r2scan": {"lattice_angstrom": [[4.324, 8.647, 0.0], [-8.647, 4.324, 0.0], [-1.653, -1.552, 39.921]], "species": ["Mo", "Mo", "Mo", "Mo", "Mo", "Mo", "Mo", "Mo", "Mo", "Mo", "Mo", "Mo", "Mo", "Mo", "Mo", "Mo", "Mo", "Mo", "Mo", "Mo", "Mo", "Mo", "Mo", "Mo", "Mo", "Mo", "Mo", "Zn", "Zn", "Zn", "Te", "Te", "Te", "Te", "Te", "Zn", "Te", "Te", "Te", "Te", "Te", "Zn", "Zn", "Zn", "Zn", "Zn", "Te", "Te", "Te", "Te", "Te", "Zn", "Zn", "Zn", "Zn", "Zn", "Te", "Te", "Te", "Te", "Te", "Zn", "Zn", "Zn", "Zn", "Zn", "Te", "Te", "Te", "Te", "Te", "Zn", "Zn", "Zn", "Zn", "Zn", "Te", "Te", "Te", "Te", "Te", "Zn", "Zn", "Zn", "Zn", "Zn", "Te", "Te", "Te", "Te", "Te", "Zn", "Zn", "Zn", "Zn", "Zn", "Te", "Te", "Te", "Te", "Te", "Zn", "Te", "Te", "Te", "Te", "Zn", "Zn", "Zn", "Te", "Zn", "Mo", "Mo", "Mo", "Mo", "Mo", "Mo", "Mo", "Mo", "Mo", "Mo", "Mo", "Mo", "Mo", "Mo", "Mo", "Mo", "Mo", "Mo", "Mo", "Mo", "Mo", "Mo", "Mo", "Mo", "Mo", "Mo", "Mo", "Mo", "Mo", "Mo", "Mo", "Mo", "Mo", "Mo", "Mo", "Mo", "Mo", "Mo", "Mo", "Mo", "Mo", "Mo", "Mo", "Mo", "Mo", "Mo", "Mo", "Mo", "Mo", "Mo", "Mo", "Mo", "Mo", "Mo"], "cartesian_positions_angstrom": [[-4.853, 11.684, -17.923], [-4.85, 4.478, -17.923], [-1.971, 10.242, -17.925], [-7.731, 5.919, -17.899], [-0.529, 5.925, -17.913], [-3.412, 7.355, -17.895], [0.914, 8.798, -17.892], [-6.296, 8.801, -17.876], [-1.963, 3.037, -17.872], [-4.133, 9.506, -16.349], [-4.122, 2.302, -16.371], [-7.009, 3.75, -16.36], [-5.576, 6.639, -16.329], [-1.246, 0.88, -16.343], [0.191, 3.754, -16.318], [-1.255, 8.097, -16.352], [-2.701, 5.196, -16.339], [1.638, 6.645, -16.315], [-4.84, 11.676, -14.987], [-1.947, 10.234, -14.97], [-4.827, 4.426, -14.976], [-0.518, 5.894, -14.955], [-7.778, 6.012, -14.898], [-3.481, 7.428, -14.9], [0.94, 8.923, -14.892], [-6.234, 8.717, -14.861], [-1.984, 2.898, -14.835], [-1.202, 7.936, -13.457], [1.486, 6.742, -13.304], [-2.624, 5.308, -13.421], [-4.063, 9.712, -13.166], [-5.51, 6.38, -13.176], [0.14, 3.888, -13.165], [-1.12, 0.643, -13.12], [-4.321, 2.388, -13.092], [-1.067, 6.561, -10.516], [1.588, 6.738, -10.642], [-2.17, 4.26, -10.143], [-2.119, 8.878, -10.074], [-6.488, 4.815, -10.036], [-6.523, 8.26, -10.005], [-4.34, 4.472, -8.6], [-4.305, 8.552, -8.539], [-0.052, 4.178, -8.508], [-8.045, 4.302, -8.133], [-0.494, 8.67, -8.085], [0.018, 10.921, -6.92], [-4.294, 6.494, -6.866], [-4.326, 10.739, -6.938], [-0.035, 2.146, -6.831], [-0.002, 6.402, -6.901], [2.162, 6.486, -5.35], [-2.162, 2.162, -5.35], [-2.162, 6.486, -5.35], [-2.162, 10.809, -5.35], [-6.486, 6.486, -5.35], [2.162, 8.647, -3.822], [-2.162, 4.324, -3.822], [-2.162, 8.647, -3.822], [-6.486, 4.324, -3.822], [-6.486, 8.647, -3.822], [-4.324, 8.647, -2.293], [0.0, 0.0, -2.293], [0.0, 4.324, -2.293], [0.0, 8.647, -2.293], [-4.324, 4.324, -2.293], [-4.324, 10.809, -0.764], [0.0, 2.162, -0.764], [0.0, 6.486, -0.764], [0.0, 10.809, -0.764], [-4.324, 6.486, -0.764], [-2.162, 6.486, 0.764], [-2.162, 10.809, 0.764], [-6.486, 6.486, 0.764], [2.162, 6.486, 0.764], [-2.162, 2.162, 0.764], [-2.162, 8.647, 2.293], [-6.486, 4.324, 2.293], [-6.486, 8.647, 2.293], [2.162, 8.647, 2.293], [-2.162, 4.324, 2.293], [0.0, 4.324, 3.822], [0.0, 8.647, 3.822], [-4.324, 4.324, 3.822], [-4.324, 8.647, 3.822], [-8.647, 4.324, 3.822], [0.0, 6.486, 5.35], [0.0, 10.809, 5.35], [-4.324, 6.486, 5.35], [-4.324, 10.809, 5.35], [0.0, 2.162, 5.35], [-6.459, 6.381, 6.896], [2.202, 6.501, 6.902], [-2.194, 2.024, 6.874], [-2.154, 6.622, 6.897], [-2.186, 10.89, 6.993], [-2.339, 4.314, 8.208], [-6.024, 8.534, 8.426], [-1.877, 8.782, 8.49], [1.994, 8.523, 8.508], [-6.941, 4.429, 8.518], [0.123, 4.335, 8.488], [-4.341, 10.843, 11.074], [-4.583, 3.542, 11.079], [-1.374, 2.003, 11.114], [-3.014, 6.723, 11.101], [1.267, 8.1, 11.184], [-1.307, 9.274, 11.174], [-7.109, 5.23, 11.164], [0.161, 5.191, 11.167], [-5.878, 7.825, 11.233], [-2.156, 4.359, 12.778], [0.732, 10.182, 12.853], [0.651, 2.94, 12.856], [-5.008, 5.755, 12.85], [-0.774, 7.196, 12.865], [-2.232, 11.533, 12.885], [3.615, 8.636, 12.89], [2.197, 5.828, 12.888], [-3.647, 8.728, 12.885], [-7.224, 5.069, 14.272], [1.428, 7.966, 14.274], [-1.465, 9.404, 14.269], [-4.333, 3.639, 14.264], [-5.781, 7.966, 14.273], [-1.461, 2.209, 14.268], [-2.9, 6.51, 14.262], [-0.027, 5.078, 14.282], [-4.344, 10.842, 14.326], [-2.181, 4.357, 15.829], [-5.068, 5.803, 15.847], [0.702, 10.117, 15.849], [0.712, 2.916, 15.848], [3.587, 8.69, 15.852], [-0.734, 7.248, 15.85], [-2.17, 11.568, 15.848], [2.141, 5.802, 15.849], [-3.618, 8.677, 15.849], [-4.343, 10.847, 17.399], [-1.455, 9.403, 17.375], [1.419, 7.967, 17.385], [-5.787, 7.959, 17.38], [-2.901, 6.516, 17.365], [-0.022, 5.082, 17.378], [-7.22, 5.086, 17.384], [-4.337, 3.64, 17.371], [-1.46, 2.204, 17.379], [2.144, 5.802, 18.928], [-3.62, 8.683, 18.926], [-0.736, 7.244, 18.936], [0.702, 2.921, 18.94], [-5.062, 5.802, 18.935], [-2.177, 4.359, 18.926], [3.584, 8.69, 18.936], [-2.176, 11.569, 18.925], [0.705, 10.13, 18.939], [-0.02, 5.079, 20.483], [-5.786, 7.961, 20.476], [-2.899, 6.519, 20.463], [-1.461, 2.204, 20.492], [-7.226, 5.086, 20.485], [-4.339, 3.641, 20.474], [1.424, 7.967, 20.482], [-4.343, 10.855, 20.479], [-1.454, 9.405, 20.466]]}}, {"contact_face": "(100)", "contact_strains_percent": [-3.0, -3.0], "area_angstrom2": 37.4, "formula": "Mo33Te18Zn15", "electron_barrier_eV": 1.42, "hole_barrier_eV": 0.54, "interface_energy_J_per_m2": 1.45, "k_mesh": [4, 4, 1], "largest_force_eV_per_angstrom": 0.088, "relaxation_settled": true, "thickest_mixed_layer_angstrom": 0.0, "contact_atoms": 33, "contact_atoms_over_3.6_angstrom_from_the_semiconductors": 19, "structure_from_the_learned_potential": {"lattice_angstrom": [[4.324, 4.324, 0.0], [-4.324, 4.324, 0.0], [0.146, -2.17, 38.712]], "species": ["Mo", "Mo", "Mo", "Mo", "Mo", "Mo", "Mo", "Mo", "Mo", "Mo", "Mo", "Mo", "Mo", "Te", "Te", "Zn", "Te", "Te", "Zn", "Zn", "Te", "Te", "Zn", "Zn", "Te", "Te", "Zn", "Zn", "Te", "Te", "Zn", "Zn", "Te", "Te", "Zn", "Zn", "Te", "Te", "Zn", "Zn", "Te", "Te", "Zn", "Te", "Te", "Zn", "Mo", "Mo", "Mo", "Mo", "Mo", "Mo", "Mo", "Mo", "Mo", "Mo", "Mo", "Mo", "Mo", "Mo", "Mo", "Mo", "Mo", "Mo", "Mo", "Mo"], "cartesian_positions_angstrom": [[-2.158, 2.179, -17.733], [0.008, 0.012, -17.718], [-0.001, 4.337, -17.718], [2.165, 2.172, -17.722], [-0.001, 2.175, -16.119], [0.008, 6.498, -16.117], [2.165, 4.331, -16.072], [-2.161, 4.343, -16.063], [-2.157, 2.163, -14.55], [0.032, 4.336, -14.511], [-0.021, 0.012, -14.51], [2.167, 2.202, -14.504], [2.166, 4.382, -12.899], [0.012, 6.497, -12.627], [-0.006, 2.173, -12.626], [-2.163, 6.436, -10.761], [-2.158, 4.061, -9.966], [2.165, 4.516, -9.944], [-4.256, 4.335, -8.409], [-0.062, 4.336, -8.408], [0.012, 2.168, -6.881], [-0.012, 6.493, -6.881], [2.162, 6.486, -5.35], [2.162, 2.162, -5.35], [-2.162, 4.324, -3.822], [2.162, 4.324, -3.822], [4.324, 4.324, -2.293], [0.0, 4.324, -2.293], [0.0, 2.162, -0.764], [0.0, 6.486, -0.764], [2.162, 6.486, 0.764], [2.162, 2.162, 0.764], [-2.162, 4.324, 2.293], [2.162, 4.324, 2.293], [4.324, 4.324, 3.822], [0.0, 4.324, 3.822], [0.0, 2.162, 5.35], [0.0, 6.486, 5.35], [2.168, 6.434, 6.878], [2.168, 2.213, 6.879], [1.872, 4.323, 8.413], [-2.007, 4.322, 8.441], [4.228, 4.323, 9.267], [0.141, 2.154, 11.127], [0.141, 6.495, 11.132], [-1.951, 4.323, 11.265], [-4.175, 4.328, 12.989], [-2.014, 2.164, 12.996], [-2.018, 6.486, 12.997], [0.177, 4.326, 13.029], [2.322, 4.324, 14.482], [-2.015, 4.326, 14.491], [0.151, 6.48, 14.571], [0.151, 2.171, 14.572], [-4.174, 4.326, 16.17], [-2.011, 2.163, 16.17], [-2.01, 6.489, 16.17], [0.153, 4.326, 16.182], [2.314, 4.327, 17.75], [0.152, 6.49, 17.757], [0.152, 2.164, 17.757], [-2.01, 4.327, 17.746], [0.149, 4.327, 19.409], [-2.011, 6.489, 19.394], [-2.011, 2.166, 19.397], [-4.172, 4.327, 19.408]]}, "structure_relaxed_in_r2scan": {"lattice_angstrom": [[4.324, 4.324, 0.0], [-4.324, 4.324, 0.0], [0.158, -2.167, 38.706]], "species": ["Mo", "Mo", "Mo", "Mo", "Mo", "Mo", "Mo", "Mo", "Mo", "Mo", "Mo", "Mo", "Mo", "Te", "Te", "Zn", "Te", "Te", "Zn", "Zn", "Te", "Te", "Zn", "Zn", "Te", "Te", "Zn", "Zn", "Te", "Te", "Zn", "Zn", "Te", "Te", "Zn", "Zn", "Te", "Te", "Zn", "Zn", "Te", "Te", "Zn", "Te", "Te", "Zn", "Mo", "Mo", "Mo", "Mo", "Mo", "Mo", "Mo", "Mo", "Mo", "Mo", "Mo", "Mo", "Mo", "Mo", "Mo", "Mo", "Mo", "Mo", "Mo", "Mo"], "cartesian_positions_angstrom": [[-2.16, 2.164, -17.696], [0.0, 0.004, -17.673], [0.002, 4.326, -17.674], [2.163, 2.167, -17.673], [-0.003, 2.164, -16.087], [0.005, 6.488, -16.089], [2.163, 4.319, -16.069], [-2.16, 4.332, -16.138], [-2.161, 2.177, -14.498], [0.01, 4.329, -14.463], [-0.008, 0.005, -14.463], [2.163, 2.146, -14.443], [2.163, 4.339, -12.998], [0.049, 6.49, -12.541], [-0.047, 2.166, -12.542], [-2.161, 6.425, -10.822], [-2.161, 4.077, -9.941], [2.162, 4.496, -9.97], [-4.27, 4.34, -8.405], [-0.052, 4.34, -8.405], [0.009, 2.172, -6.877], [-0.009, 6.495, -6.877], [2.162, 6.486, -5.35], [2.162, 2.162, -5.35], [-2.162, 4.324, -3.822], [2.162, 4.324, -3.822], [4.324, 4.324, -2.293], [0.0, 4.324, -2.293], [0.0, 2.162, -0.764], [0.0, 6.486, -0.764], [2.162, 6.486, 0.764], [2.162, 2.162, 0.764], [-2.162, 4.324, 2.293], [2.162, 4.324, 2.293], [4.324, 4.324, 3.822], [0.0, 4.324, 3.822], [0.0, 2.162, 5.35], [0.0, 6.486, 5.35], [2.172, 6.439, 6.881], [2.172, 2.21, 6.881], [1.854, 4.324, 8.385], [-2.032, 4.324, 8.47], [4.196, 4.324, 9.214], [0.17, 2.161, 11.112], [0.166, 6.489, 11.113], [-1.966, 4.321, 11.311], [-4.245, 4.326, 12.954], [-2.003, 2.074, 12.95], [-2.005, 6.558, 12.963], [0.239, 4.326, 12.988], [2.324, 4.32, 14.581], [-2.007, 4.316, 14.508], [0.16, 6.472, 14.603], [0.161, 2.167, 14.605], [-4.16, 4.318, 16.15], [-2.001, 2.158, 16.152], [-2.001, 6.48, 16.162], [0.156, 4.318, 16.164], [2.321, 4.32, 17.784], [0.16, 6.484, 17.795], [0.16, 2.158, 17.795], [-2.002, 4.321, 17.779], [0.158, 4.32, 19.409], [-2.002, 6.48, 19.388], [-2.002, 2.162, 19.36], [-4.161, 4.32, 19.406]]}}, {"contact_face": "(211)", "contact_strains_percent": [5.6, -3.0], "area_angstrom2": 74.8, "formula": "Mo57Te34Zn30", "electron_barrier_eV": 1.43, "hole_barrier_eV": 0.53, "interface_energy_J_per_m2": 1.64, "rough_electron_barriers_at_the_semiconductors_upper_and_lower_faces_from_the_field_in_its_middle_eV": null, "k_mesh": [4, 4, 1], "largest_force_eV_per_angstrom": 0.077, "relaxation_settled": true, "thickest_mixed_layer_angstrom": 0.1, "contact_atoms": 57, "contact_atoms_over_3.6_angstrom_from_the_semiconductors": 30, "structure_from_the_learned_potential": {"lattice_angstrom": [[8.647, 0.0, 0.0], [0.0, 8.647, 0.0], [-0.167, 2.097, 36.949]], "species": ["Mo", "Mo", "Mo", "Mo", "Mo", "Mo", "Mo", "Mo", "Mo", "Mo", "Mo", "Mo", "Mo", "Mo", "Mo", "Mo", "Te", "Te", "Zn", "Zn", "Zn", "Te", "Te", "Te", "Te", "Zn", "Zn", "Zn", "Zn", "Te", "Te", "Te", "Te", "Zn", "Zn", "Zn", "Zn", "Te", "Te", "Te", "Te", "Zn", "Zn", "Zn", "Zn", "Te", "Te", "Te", "Te", "Zn", "Zn", "Zn", "Zn", "Te", "Te", "Te", "Te", "Zn", "Zn", "Zn", "Zn", "Te", "Te", "Te", "Te", "Zn", "Zn", "Zn", "Zn", "Te", "Te", "Te", "Te", "Zn", "Zn", "Te", "Te", "Te", "Te", "Mo", "Mo", "Mo", "Mo", "Mo", "Zn", "Mo", "Mo", "Mo", "Mo", "Mo", "Mo", "Mo", "Mo", "Mo", "Mo", "Mo", "Mo", "Mo", "Mo", "Mo", "Mo", "Mo", "Mo", "Mo", "Mo", "Mo", "Mo", "Mo", "Mo", "Mo", "Mo", "Mo", "Mo", "Mo", "Mo", "Mo", "Mo", "Mo", "Mo", "Mo", "Mo"], "cartesian_positions_angstrom": [[3.675, 8.654, -15.358], [3.675, 4.311, -15.357], [0.82, 8.654, -15.3], [0.82, 4.31, -15.301], [6.599, 0.012, -15.263], [6.599, 4.305, -15.261], [5.611, 6.484, -14.149], [5.619, 2.16, -14.064], [8.437, 6.483, -14.045], [2.7, 6.484, -14.043], [2.689, 2.16, -13.992], [8.413, 2.158, -13.895], [1.657, 4.363, -12.888], [1.658, 8.601, -12.888], [7.59, 4.414, -12.789], [7.588, 8.559, -12.788], [4.49, 8.6, -12.695], [4.489, 4.374, -12.695], [0.71, 6.483, -11.537], [1.177, 2.157, -11.481], [6.946, 2.164, -11.398], [2.013, 4.338, -9.976], [2.012, 8.63, -9.975], [6.627, 8.592, -9.957], [6.627, 4.387, -9.958], [4.333, 0.002, -8.546], [4.334, 4.321, -8.546], [8.627, 0.01, -8.292], [8.627, 4.318, -8.294], [4.318, 6.486, -6.972], [4.32, 2.162, -6.97], [0.003, 6.487, -6.829], [0.004, 2.164, -6.822], [6.486, 2.162, -5.35], [6.486, 6.486, -5.35], [2.162, 2.162, -5.35], [2.162, 6.486, -5.35], [6.486, 4.324, -3.822], [6.486, 8.647, -3.822], [2.162, 4.324, -3.822], [2.162, 8.647, -3.822], [0.0, 0.0, -2.293], [0.0, 4.324, -2.293], [4.324, 0.0, -2.293], [4.324, 4.324, -2.293], [0.0, 2.162, -0.764], [0.0, 6.486, -0.764], [4.324, 2.162, -0.764], [4.324, 6.486, -0.764], [2.162, 6.486, 0.764], [2.162, 2.162, 0.764], [6.486, 6.486, 0.764], [6.486, 2.162, 0.764], [2.162, 8.647, 2.293], [2.162, 4.324, 2.293], [6.486, 8.647, 2.293], [6.486, 4.324, 2.293], [4.324, 4.324, 3.822], [4.324, 0.0, 3.822], [8.647, 4.324, 3.822], [8.647, 0.0, 3.822], [4.324, 6.486, 5.35], [4.324, 2.162, 5.35], [8.647, 6.486, 5.35], [8.647, 2.162, 5.35], [6.483, 2.16, 6.904], [6.486, 6.477, 6.888], [2.162, 2.175, 6.887], [2.157, 6.476, 6.918], [6.743, 8.632, 8.416], [1.985, 0.028, 8.429], [6.691, 4.33, 8.449], [1.913, 4.297, 8.471], [4.373, 8.603, 9.235], [4.306, 4.369, 9.223], [3.598, 6.566, 11.208], [0.171, 1.917, 11.312], [4.926, 2.12, 11.36], [8.313, 6.478, 11.417], [1.62, 8.452, 12.737], [7.39, 4.196, 12.843], [7.335, 0.006, 12.838], [4.615, 4.383, 12.865], [4.572, 8.537, 12.879], [1.734, 4.228, 12.881], [3.512, 2.12, 13.898], [6.436, 6.409, 13.948], [0.685, 2.027, 14.001], [3.494, 6.395, 14.021], [6.379, 2.121, 14.0], [0.626, 6.447, 14.032], [8.3, 4.233, 15.208], [2.546, 8.578, 15.198], [8.291, 8.59, 15.218], [5.412, 4.263, 15.239], [5.413, 8.581, 15.253], [2.578, 4.259, 15.332], [1.581, 6.414, 16.546], [1.598, 2.092, 16.519], [7.34, 6.407, 16.508], [7.351, 2.105, 16.515], [4.486, 6.428, 16.532], [4.47, 2.088, 16.507], [0.628, 4.254, 17.825], [0.638, 8.581, 17.801], [6.402, 4.255, 17.82], [6.403, 8.582, 17.816], [3.514, 4.254, 17.814], [3.512, 8.584, 17.802], [8.324, 2.099, 19.116], [8.32, 6.413, 19.116], [5.444, 2.099, 19.093], [5.446, 6.414, 19.096], [2.566, 2.096, 19.08], [2.566, 6.417, 19.084], [7.382, 8.58, 20.357], [7.383, 4.256, 20.407], [4.505, 8.58, 20.394], [4.498, 4.255, 20.42], [1.599, 8.58, 20.393], [1.589, 4.256, 20.424]]}, "structure_relaxed_in_r2scan": {"lattice_angstrom": [[8.647, 0.0, 0.0], [0.0, 8.647, 0.0], [-0.158, 2.119, 36.991]], "species": ["Mo", "Mo", "Mo", "Mo", "Mo", "Mo", "Mo", "Mo", "Mo", "Mo", "Mo", "Mo", "Mo", "Mo", "Mo", "Mo", "Te", "Te", "Zn", "Zn", "Zn", "Te", "Te", "Te", "Te", "Zn", "Zn", "Zn", "Zn", "Te", "Te", "Te", "Te", "Zn", "Zn", "Zn", "Zn", "Te", "Te", "Te", "Te", "Zn", "Zn", "Zn", "Zn", "Te", "Te", "Te", "Te", "Zn", "Zn", "Zn", "Zn", "Te", "Te", "Te", "Te", "Zn", "Zn", "Zn", "Zn", "Te", "Te", "Te", "Te", "Zn", "Zn", "Zn", "Zn", "Te", "Te", "Te", "Te", "Zn", "Zn", "Te", "Te", "Te", "Te", "Mo", "Mo", "Mo", "Mo", "Mo", "Zn", "Mo", "Mo", "Mo", "Mo", "Mo", "Mo", "Mo", "Mo", "Mo", "Mo", "Mo", "Mo", "Mo", "Mo", "Mo", "Mo", "Mo", "Mo", "Mo", "Mo", "Mo", "Mo", "Mo", "Mo", "Mo", "Mo", "Mo", "Mo", "Mo", "Mo", "Mo", "Mo", "Mo", "Mo", "Mo", "Mo"], "cartesian_positions_angstrom": [[3.713, 8.652, -15.354], [3.713, 4.319, -15.352], [0.851, 8.655, -15.302], [0.857, 4.322, -15.3], [6.618, 0.003, -15.273], [6.62, 4.323, -15.271], [5.62, 6.486, -14.157], [5.621, 2.165, -14.07], [8.476, 6.485, -14.012], [2.733, 6.49, -14.014], [2.721, 2.166, -13.971], [8.435, 2.165, -13.877], [1.75, 4.352, -12.888], [1.746, 8.621, -12.887], [7.539, 4.418, -12.815], [7.551, 8.56, -12.816], [4.562, 8.616, -12.711], [4.558, 4.36, -12.707], [0.8, 6.486, -11.536], [1.174, 2.163, -11.487], [7.002, 2.16, -11.402], [1.974, 4.352, -9.966], [1.978, 8.623, -9.97], [6.62, 8.554, -9.978], [6.619, 4.413, -9.977], [4.328, 0.004, -8.553], [4.324, 4.318, -8.551], [8.597, 0.01, -8.299], [8.595, 4.316, -8.295], [4.318, 6.485, -6.975], [4.318, 2.161, -6.977], [0.0, 6.487, -6.828], [-0.001, 2.162, -6.825], [6.486, 2.162, -5.35], [6.486, 6.486, -5.35], [2.162, 2.162, -5.35], [2.162, 6.486, -5.35], [6.486, 4.324, -3.822], [6.486, 8.647, -3.822], [2.162, 4.324, -3.822], [2.162, 8.647, -3.822], [0.0, 0.0, -2.293], [0.0, 4.324, -2.293], [4.324, 0.0, -2.293], [4.324, 4.324, -2.293], [0.0, 2.162, -0.764], [0.0, 6.486, -0.764], [4.324, 2.162, -0.764], [4.324, 6.486, -0.764], [2.162, 6.486, 0.764], [2.162, 2.162, 0.764], [6.486, 6.486, 0.764], [6.486, 2.162, 0.764], [2.162, 8.647, 2.293], [2.162, 4.324, 2.293], [6.486, 8.647, 2.293], [6.486, 4.324, 2.293], [4.324, 4.324, 3.822], [4.324, 0.0, 3.822], [8.647, 4.324, 3.822], [8.647, 0.0, 3.822], [4.324, 6.486, 5.35], [4.324, 2.162, 5.35], [8.647, 6.486, 5.35], [8.647, 2.162, 5.35], [6.485, 2.127, 6.896], [6.491, 6.48, 6.88], [2.16, 2.15, 6.882], [2.155, 6.491, 6.902], [6.724, 8.615, 8.431], [1.957, 0.012, 8.431], [6.74, 4.312, 8.425], [1.885, 4.304, 8.438], [4.345, 8.562, 9.232], [4.315, 4.362, 8.893], [3.494, 6.541, 11.305], [0.355, 1.948, 11.395], [5.187, 2.074, 11.483], [8.071, 6.469, 11.52], [1.64, 8.568, 12.893], [7.311, 4.213, 12.97], [7.35, 0.095, 12.938], [4.593, 4.367, 12.965], [4.442, 8.56, 12.982], [1.646, 4.269, 12.946], [3.503, 2.158, 14.004], [6.433, 6.439, 14.02], [0.643, 2.065, 14.15], [3.478, 6.407, 14.131], [6.337, 2.113, 14.153], [0.589, 6.502, 14.11], [8.289, 4.259, 15.339], [2.514, 8.589, 15.341], [8.285, 8.627, 15.351], [5.388, 4.291, 15.389], [5.371, 8.594, 15.38], [2.54, 4.281, 15.404], [1.572, 6.445, 16.627], [1.597, 2.118, 16.618], [7.35, 6.441, 16.593], [7.351, 2.124, 16.635], [4.502, 6.438, 16.613], [4.472, 2.111, 16.593], [0.627, 4.278, 17.918], [0.633, 8.602, 17.893], [6.418, 4.288, 17.899], [6.409, 8.608, 17.892], [3.483, 4.285, 17.908], [3.484, 8.602, 17.914], [8.339, 2.126, 19.201], [8.332, 6.437, 19.197], [5.459, 2.129, 19.141], [5.46, 6.433, 19.142], [2.592, 2.121, 19.126], [2.592, 6.445, 19.122], [7.406, 8.6, 20.402], [7.404, 4.285, 20.44], [4.519, 8.608, 20.419], [4.524, 4.281, 20.445], [1.613, 8.607, 20.477], [1.61, 4.285, 20.494]]}}], "notes_on_the_results": {"why_null": "Values of barrier_standard_error_eV, barrier_standard_error_is and rough_electron_barriers_at_the_semiconductors_upper_and_lower_faces_from_the_field_in_its_middle_eV that aren't known to be sound are left out.", "notes": ["in cells 1, 2, 3 and 4 the two interfaces together are rich in the semiconductor's anions, as the search could choose among a face's endings and add atoms; a real contact with fewer to draw on could have another barrier", "the search could add or remove atoms at the chemical potentials given, as if from a reservoir, and the interface energy includes what that gained; had the two crystals been their only source, with pure elements left over, the same cells would give 1.89 J/m², or less if those elements reacted in turn", "the calculated gap is 0.2 to 0.4 eV narrower than the measured one"]}, "run_times": ["structure search with the learned potential PET-MAD, 5 runs (66 to 168 atoms): 227 to 667 s each on 16 vCPUs (AMD EPYC, Intel Xeon).", "r²SCAN relaxation in our DFT code, 4 runs (66 to 165 atoms): 82 to 822 s each on 16 vCPUs (AMD EPYC, Intel Xeon).", "r²SCAN single point in our DFT code (101 atoms): 1,102 s on 16 vCPUs (Intel Xeon).", "r²SCAN single point in our DFT code (165 atoms): 307 s on 60 vCPUs (AMD EPYC).", "r²SCAN single point in our DFT code, 2 runs (66 to 121 atoms): 45 to 262 s each on 16 vCPUs (AMD EPYC)."]}